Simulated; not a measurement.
{"formula": "TiNi3", "space_group": "P6_3/mmc", "property": "orbital make-up of the electronic states", "method": {"name": "r²SCAN, with Löwdin's projections of the states", "program": "our DFT code", "known_error": "In our tests on 61 crystals, our DFT code and VASP agreed within 0.05 eV on a centre and 1 point on a share nine times in ten, but another choice of orbitals often changes a share by 10 to 60% of itself, and typically moves a centre by 0.1 eV, or by 0.3 for an early metal's d and 0.7 for a metal's p."}, "notes": ["Our DFT code projects the states on free atoms' orbitals, made orthogonal by Löwdin's method, and our own script averages over energy, so counts and shares are approximate.", "A shell's centre is the mean energy of the middle 80% of its filled states, over all its element's atoms, and its marks are the means around their 10% and 90% points. Its count includes its share of the bonds, so a formally empty shell has one too.", "Energies are from the Fermi level, and states are counted down to −12 eV, or −17 for Ti 3d. A shell may have gaps between its marks, so its centre is a mean and needn't be a level. Weight in a distant band can pull a mark far out, and the centre too.", "Densities of states are of both spins, and are converged to about 5%, except beside narrow peaks and in dips. Those at the Fermi level are averaged over about 0.1 eV, so beside a steep edge they take in its tail.", "The rest of the states lies in shells that aren't named, such as most elements' outer s, or in no orbital, as between the atoms. Most metals' empty p shells aren't projected on, so their neighbours' counts and shares take in part of that weight."], "values": {"filled_shells": {"Ti 3d": {"electrons_per_atom": 3.0, "centre_eV": -3.0, "lower_mark_eV": -4.9, "upper_mark_eV": -1.2}, "Ni 3d": {"electrons_per_atom": 8.8, "centre_eV": -2.41, "lower_mark_eV": -4.1, "upper_mark_eV": -1.0}}, "states_at_the_fermi_level_per_eV_per_atom": 0.17, "mean_states_per_eV_per_atom_in_ranges_from_the_fermi_level": {"−1.5 to 0 eV": 1.15, "−0.3 to 0 eV": 0.084, "0 to 0.3 eV": 0.26, "0 to 1.5 eV": 1.09}, "shares_at_the_fermi_level_percent": {"Ni 3d": 55, "Ti 3d": 19, "the rest": 26}, "states_at_the_fermi_level_per_eV_per_atom_of_its_element": {"Ti 3d": 0.13, "Ni 3d": 0.12}}, "structure": {"cell": {"a": 5.053, "c": 8.237}, "sites": [["Ti", "2a", 0, 0, 0], ["Ti", "2c", "1/3", "2/3", 0.25], ["Ni", "6g", 0.5, 0, 0], ["Ni", "6h", 0.8278, 0.6556, 0.25]], "relaxed_in": "r²SCAN", "starting_structure": "a measured one from the Crystallography Open Database"}, "ground_state": {"method": "r²SCAN", "program": "our DFT code", "energy_above_hull_meV_per_atom": 0, "magnetic_order": "none"}, "notes_on_the_results": {"notes": ["Within 1.5 eV of the Fermi level the density of states, per eV and atom and averaged over about 0.1 eV, is highest (2.46) at +0.85 eV. It stays above half of that from +0.63 to +1.23 eV. Within 1.5 eV of the Fermi level it is lowest (0.064) at −0.20 eV."]}, "run_times": {"this_property": ["Our DFT code, r²SCAN single point with density of states (16 atoms, 320 k-points, 1,800-point k-mesh for the density of states): 23 s on 16 vCPUs (AMD EPYC)."]}}